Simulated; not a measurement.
{"formula": "AgBiSe2", "space_group": "R-3m", "property": "point defect", "of": {"defect": "Bi vacancy"}, "method": {"name": "HSE06 supercell at one k-point, with the atoms held where r²SCAN left them after a search in PBEsol, and corrected for its size", "program": "VASP 6.6.1, with our DFT code for the band gap and the permittivities, our DFT code for the step to the valence-band top, and pydefect 0.10.1 for the correction", "known_error": "This sort of defect wasn't checked systematically, but donors' levels deeper than 0.1 eV were 0.3 eV from measured ones on average, and anion vacancies' 0.5 eV. Any check of this hybrid's levels against measurement, here or in the notes, used r²SCAN's step from the supercell's highest filled level to the valence-band top. None was repeated with the hybrid's own step, which is used here. That step is calculated in our DFT code, and is taken to be the same in VASP."}, "notes": ["Charges from +1 to −3 were calculated, in a supercell of 48 atoms whose images lie 10.9 Å apart. There, at one mean-value k-point, away from Γ, VASP relaxed 20 defect structures with PBEsol, and then, with r²SCAN, the best at each charge that the defect held. A relaxation stops, often at its first step in the second functional, once it is predicted to gain under 4 meV more in the first or 8 meV in the second, and that gain is counted. One that runs out of steps may have up to 50 meV left. The size correction (after Kumagai and Oba) uses a static permittivity of 41 to 105 by axis.", "At a charge of −1 or above, the vacancy's holes can bond the anions around it in many ways. So further starting structures brought those anions together, or moved one towards the empty site. The most promising new structures, if any, were also relaxed in r²SCAN, and count where it finds them clearly lower. A still lower one isn't ruled out.", "Only the nearest neighbours are listed, so longer bonds may be left out.", "The remaining notes are on the crystal's structure and ground state.", "A measured crystal that otherwise matches it is reported with a distortion to a lower symmetry, which the calculated one lacks.", "r²SCAN puts Cu's and Ag's filled d levels too high, so such a compound's gap is typically 0.6 to 1.1 eV too narrow, and can close.", "With spin–orbit coupling a gap in r²SCAN is usually too narrow, so it needn't be nearer the real one than the gap without."], "caution": "The crystal's structure or ground state is in some doubt; see the notes after the results.", "values": {"host_band_gap_eV": 0.72, "stable_charges": [1, -3], "transition_levels": [{"charges": "+1/-3", "above_valence_band_eV": 0.14, "below_conduction_band_eV": 0.59}]}, "structure": {"cell": {"a": 4.171, "c": 19.801}, "sites": [["Ag", "3a", 0, 0, 0], ["Bi", "3b", 0, 0, 0.5], ["Se", "6c", 0, 0, 0.2538]], "relaxed_in": "r²SCAN", "starting_structure": "a measured one from the Crystallography Open Database"}, "ground_state": {"method": "r²SCAN", "program": "our DFT code", "energy_above_hull_meV_per_atom": 0, "magnetic_order": "none"}, "notes_on_the_results": {"notes": ["VASP then ran HSE06 on four of the defect's structures and on the perfect cell, with the atoms held. Those are the states that were stable in r²SCAN or might become so, and the hybrid hasn't tested any other charge. The valence-band top is the perfect cell's highest level, moved by HSE06's own step from its k-point to the true top, and the gap of 0.7 eV is HSE06's by our DFT code. These values leave out spin–orbit coupling, which narrows the ground state's gap by 0.28 eV. The step from the perfect cell's highest filled level to the valence-band top is 0.53 eV, by two HSE06 runs in our DFT code on r²SCAN's structures: the perfect supercell at its one k-point, and the crystal's own cell on a k-mesh. Having only one k-point shifts that level, usually downwards through the exact exchange, and counting the step from it cancels that error.", "As the Fermi level rises through the gap, the defect's charge goes from +1 to −3. (+1/−3) lies 0.14 eV above the valence-band top and 0.59 eV below the conduction-band bottom. It takes more than one electron at once (negative U), and there the charge 0 lies 0.40 eV higher by a hydrogen-like estimate, −1 lies 0.26 eV higher by a hydrogen-like estimate and −2 lies 0.13 eV higher by a hydrogen-like estimate.", "Counting from the valence-band top, the study from r²SCAN's energies, in the same gap, has (+1/−3) at 0.06 eV.", "At a charge of −3, its 6 nearest Se (at first 2.96 Å away) move about 0.1 Å outwards. At a charge of +1, one Se atom nearby moves 2.7 Å, into the empty site, and then has 2 Se at 2.39 to 2.44 Å.", "The remaining notes are on the crystal's structure and ground state.", "The crystal's relaxation began in space group P-3m1 with 12 atoms in the primitive cell, and ended within 0.03 Å of the higher symmetry of space group R-3m.", "Learned potentials relaxed some other structures of this formula and put them higher, and DFT didn't calculate them, so one may still be lower."]}, "run_times": {"this_property": ["Our DFT code, HSE06 single point with band energies (4 atoms, 196 k-points, bands at 7 k-points): 80 s on 16 vCPUs (AMD EPYC).", "Our DFT code, HSE06 single point (4 atoms, 196 k-points): 23 s on 16 vCPUs (AMD EPYC).", "Our DFT code, r²SCAN single point with band energies (4 atoms, 196 k-points, bands at 4 k-points): 7 s on 4 vCPUs (AMD EPYC).", "Our DFT code, r²SCAN DFPT Γ-point phonons, permittivity and Born charges with their ground state (4 atoms, 256 k-points, 1,372-point k-mesh for the density and further k-points of its own for the field's response): 53 s on 16 vCPUs (AMD EPYC).", "pydefect, finite-size charge corrections, 25 runs: 2 to 3 s each on 4 vCPUs, summing to 61 s.", "Our DFT code, HSE06 single point of the perfect supercell for the step to the valence-band top (48 atoms, 1 k-point): 30 s on 16 vCPUs (Intel Xeon).", "Our DFT code, HSE06 single point with band edges for the step to the valence-band top (4 atoms, 196 k-points): 18 s on 16 vCPUs (Intel Xeon).", "Its runs, timed or not, include those on the perfect crystal, and the semilocal search for the defect's structures."]}}